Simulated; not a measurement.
{"formula": "RbCaF3", "space_group": "Pm-3m", "property": "the elastic constants, and the bulk, shear and Young's moduli", "method": {"name": "small strains, starting from the crystal as relaxed in MS2", "program": "VASP 6.6.1", "run_in": "MS2", "as_run": ["VASP strained the relaxed crystal, in MS2."], "in_general": "The cell is strained slightly along each independent direction, its atoms are relaxed, and the elastic constants are read from the stresses, in the ground state's own method and magnetic order. The moduli are Hill's means for a dense polycrystal at 0 K. They say how a perfect crystal gives at first, and nothing of when it yields or breaks. Our DFT code, VASP or ABINIT gives the forces and stresses, and our own scripts fit the constants to them. Outside our DFT code they also relax the atoms, and they correct VASP's stress for its cutoff."}, "notes": ["VASP strained the relaxed crystal, in MS2."], "values": {"bulk_modulus_in_GPa": 52, "shear_modulus_in_GPa": 28, "Young's_modulus_in_GPa": 72}, "structure": {"cell": {"a": 4.458}, "sites": [["Rb", "1a", 0, 0, 0], ["Ca", "1b", 0.5, 0.5, 0.5], ["F", "3c", 0, 0.5, 0.5]], "relaxed_in": "MS2", "starting_structure": "a measured one from the Crystallography Open Database"}, "notes_on_the_results": {"notes": ["Elastic constants in GPa (atoms relaxed under strains of about 1%): C₁₁ = 115, C₁₂ = 21.0, C₄₄ = 20.0.", "A polycrystal, by Hill's mean: bulk modulus 52.5 GPa, shear modulus 28.5 GPa, Young's modulus 72.3 GPa, Poisson's ratio 0.27."]}, "run_times": {"this_calculation": ["The learned potential PET-OMat, finite-difference Hessian to precondition DFT's relaxation, 2 runs (5 atoms): 1 s each on 4 vCPUs (Intel Xeon).", "VASP, MS2 relaxation in a fixed cell for the elastic constants, 2 runs (5 atoms, 256 k-points, 1 step): 87 to 89 s each on 4 vCPUs (Intel Xeon).", "Together these used 12 vCPU-minutes."]}}